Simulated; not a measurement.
{"formula": "CsRbH2Cl4", "space_group": "I422", "property": "effective masses", "method": {"name": "r²SCAN+rVV10 without spin–orbit coupling or phonons, as the bare bands' conductivity masses, averaged over each edge's carriers at 300 K", "program": "The DFT code and BoltzTraP2 26.3.1", "known_error": "In our tests against HSE06 with spin–orbit coupling, r²SCAN's mean masses were 8% off for the electrons of 12 semiconductors and 13% off for the holes of nine, which were mostly too light."}, "notes": ["A carrier's mass is the harmonic mean over directions.", "The distance to the next band is the least at one k-point, among the states within 0.1 eV of the edge.", "Spin–orbit coupling splits a degenerate valence top, and can make the holes' density-of-states mass lighter.", "The remaining notes are on the crystal's structure and ground state.", "The gap of a halide in r²SCAN+rVV10 is typically 25 to 35% too narrow, by our tests."], "values": {"electron_mass_mₑ": 0.45, "electron_masses_by_direction_mₑ": {"in the ab plane": 0.47, "along c": 0.42}, "electron_density_of_states_mass_mₑ": 0.44, "effective_density_of_conduction_states_at_300_K_per_cm3": 7.4e+18, "conduction_bottom_at": "Γ", "distance_to_the_next_conduction_band_eV": 0.86, "hole_mass_mₑ": 2.3, "hole_masses_by_direction_mₑ": {"in the ab plane": 1.6, "along c": 19}, "hole_density_of_states_mass_mₑ": 7.3, "effective_density_of_valence_states_at_300_K_per_cm3": 4.9e+20, "valence_top_at": "Γ", "distance_to_the_next_valence_band_eV": 0.0}, "structure": {"cell": {"a": 7.171, "c": 8.509}, "sites": [["Cs", "2a", 0, 0, 0], ["Rb", "2b", 0, 0, 0.5], ["H", "4d", 0, 0.5, 0.25], ["Cl", "8j", 0.1534, 0.6534, 0.25]], "relaxed_in": "r²SCAN+rVV10", "starting_structure": "a calculated one from the Open Quantum Materials Database"}, "ground_state": {"method": "r²SCAN+rVV10", "program": "dft", "energy_above_hull_meV_per_atom": 11, "magnetic_order": "none"}, "notes_on_the_results": {"notes": ["Two bands meet at the valence top, to within 5 meV."]}, "run_times": {"this_property": ["r²SCAN+rVV10 single point with band energies (8 atoms, 75 k-points, bands at 36 k-points): 7 s on 4 vCPUs (AMD EPYC).", "r²SCAN+rVV10 single point with band energies, 5 runs (8 atoms, 75 k-points): from 8 s (bands at 84 k-points) to 17 s (bands at 320 k-points) on 16 vCPUs (Intel Xeon), summing to 56 s.", "BoltzTraP2, band interpolation and Boltzmann transport (8 atoms, 7 bands, 532 irreducible k-points): 18 s on 4 vCPUs (AMD EPYC).", "Together these used 17 vCPU-minutes."]}}